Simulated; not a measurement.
{"material": "amorphous Mo₇₉Ge₂₁", "nominal_atomic_percent": {"Ge": 21, "Mo": 79}, "how_its_cells_were_made": "The learned potential PET-MAD-S 1.6 cooled 6 melts of about 100 atoms (starting temperature 2000 to 2300 K) at 16 to 18 K/ps, with its pressure corrected to DFT's, to 45% of their starting temperature, and then to 300 K in a few ps. VASP, in r²SCAN at one k-point, without spin, then relaxed each glass's atoms and volume at 0 K. So fast a quench leaves more disorder than a real glass has, and the composition may really crystallise or unmix.", "cells": 6, "density": {"method": "The volume that VASP's r²SCAN gave after the learned potential's quench.", "known_error": "Against 31 measured amorphous metals it was 3% high on average, and its root-mean-square error in a change was 9%.", "g_per_cm3": 9.57}, "resistivity": {"method": "Calculated by the Kubo–Greenwood formula, in r²SCAN without spin, by our plane-wave PAW DFT code, at 500 eV on a shifted 3×3×3 mesh. The formula's delta function is broadened to a half-width of 0.1 eV at 1/e of its height. The cells' conductivities are averaged over the axes and then over the cells. The structure is VASP's relaxed one, with no thermal motion, so the temperature enters only by the Fermi function. Spin–orbit coupling, localisation beyond the cell, and a real sample's impurities, voids and surfaces are left out.", "known_error": "It narrowly missed our bar on 93 measured amorphous metals with under 40% of Mn, Fe and Co. It was about 10% low on average, and the root-mean-square error of the logarithm was 26% (32% among films), against 53% for one constant. By a split made afterwards, the 71 that are based on transition metals give 21% against 28%, with 83% of clearly different pairs in the right order, where our bar is 85%. All ten that measure over 300 µΩ cm came out at 0.4 to 0.7 of that. Only one of the 93 held nitrogen, and none was a boride or phosphide of an early transition metal.", "numerical_tests": "In tests on other cells, a 4×4×4 mesh moved seven resistivities by −2 to +7%. In PBEsol, 200 atoms moved three glasses' by about 1%, and raised a better conductor's by 19%. Our own sum on VASP's matrix elements agreed within 3% in three cells, in r²SCAN and PBEsol.", "cautions": ["Some of these results are doubtful; see the notes after them."], "at_300_k_microohm_cm": 144.0, "its_standard_error_over_the_cells": 2.0, "by_cell_microohm_cm": {"1": 146.0, "2": 138.0, "3": 149.0, "4": 150.0, "5": 136.0, "6": 145.0}, "at_other_broadenings_microohm_cm": {"0.05 eV": 150.0, "0.2 eV": 138.0, "0.4 eV": 131.0}, "notes_on_the_results": {"cautions": ["In cell 3, Bragg reflections are stronger than in most of our glasses, and such partial order can lower the resistivity.", "In cells 2, 3, 4 and 5, the program found no broadening at which the conductivity is level at 300 K.", "Among the checked alloys that were calculated at 100 to 200 µΩ cm, one constant did as well as this method (22%), so a small difference from another such alloy may not be real."]}}, "thermal_conductivity": {"method": "The electrons' part is from the same Kubo–Greenwood sums, in r²SCAN without spin, by our plane-wave PAW DFT code. The vibrations' part is by the harmonic theory of Allen and Feldman, in r²SCAN without spin, by our plane-wave PAW DFT code. That relaxed the atoms of cells 1 and 2 again, and found the force constants by perturbation theory, at 500 eV and Γ with the levels smeared by 0.2 eV. They were interpolated to 4×4×4 wavevectors, and the theory's delta function was given a standard deviation of 0.55 to 0.56 meV. The structure is frozen at every temperature. Anharmonicity and the long free paths of sound waves are left out.", "known_error": "It failed our check on 17 totals from laboratories, with a root-mean-square error of the logarithm of 44%, against 42% for a guess from one resistivity for all. Without one paper's three Fe–Sn films, whose values are indirect, those are 27 and 39%. By a split made afterwards, the seven non-magnetic ones, all bulk glasses of Zr or Pd, give 9 and 15%, but are too few to judge by. The electrons' part has the resistivity's error. In five non-magnetic glasses the vibrations' part was 0.4 to 0.8 of what the measured total leaves after the Wiedemann–Franz law. Only room temperature was compared.", "total_at_300_k_w_per_m_k": 5.93, "electrons_part_at_300_k_w_per_m_k": 5.17, "their_lorenz_number_v2_per_k2": 2.48e-08, "vibrations_part_at_300_k_w_per_m_k": 0.76, "total_by_temperature_w_per_m_k": {"100 K": 2.27, "150 K": 3.24, "200 K": 4.15, "250 K": 5.04, "300 K": 5.93, "400 K": 7.72, "500 K": 9.53, "600 K": 11.4}}, "thermopower": {"method": "The same Kubo–Greenwood sums, in r²SCAN without spin, by our plane-wave PAW DFT code.", "known_error": "It isn't converged in the mesh or the broadening, and halving or doubling that flipped its sign in about a third of 270 alloys. In three papers' nine glasses, eight of them based on Ca or Ga, its sign was right, and its root-mean-square error was 4 µV/K, against 6 for guessing zero. It didn't follow their changes with composition.", "at_300_k_microvolt_per_k": -0.5, "its_standard_error_over_the_cells": 1.0, "at_other_broadenings_microvolt_per_k": {"0.05 eV": 1.6, "0.2 eV": -1.1}}, "density_of_states": {"method": "Our sums over the same levels, in r²SCAN without spin, by our plane-wave PAW DFT code, each broadened by exp(−x²/s²) with s = 0.15 eV, and counting both spins.", "known_error": "It wasn't checked against measurements. A measured Sommerfeld coefficient is larger than the bare one, by the electrons' coupling to vibrations and spins.", "at_the_fermi_level_per_ev_and_atom": 0.68, "bare_sommerfeld_coefficient_mj_per_k2_and_mole_of_atoms": 1.6, "by_depth_below_the_fermi_level_per_ev_and_atom": {"0.5 eV": 0.76, "1 eV": 0.86, "1.5 eV": 0.96, "2 eV": 1.04, "2.5 eV": 1.11, "3 eV": 1.13, "3.5 eV": 1.01, "4 eV": 0.88, "4.5 eV": 0.75, "5 eV": 0.61, "5.5 eV": 0.47, "6 eV": 0.37, "6.5 eV": 0.0, "7 eV": 0.0, "7.5 eV": 0.0, "8 eV": 0.0}}, "thermodynamics": {"method": "Our harmonic sums over the modes of cells 1 and 2, in r²SCAN without spin, by our plane-wave PAW DFT code, at constant volume and with no part for electrons or spins.", "known_error": "They weren't checked against measurements. They leave out anharmonicity, expansion, the glass transition and the configurational entropy.", "heat_capacity_j_per_g_k": {"100 K": 0.17, "150 K": 0.217, "200 K": 0.239, "250 K": 0.251, "300 K": 0.257, "400 K": 0.264, "500 K": 0.268, "600 K": 0.27}, "vibrational_entropy_at_300_k_j_per_k_and_mole_of_atoms": 33.1, "zero_point_energy_mev_per_atom": 31.6}, "run_times": ["r²SCAN ground state and Kubo–Greenwood sums in our DFT code, 6 runs (100 atoms): 269 to 348 s each on 16 vCPUs (AMD EPYC).", "r²SCAN relaxation, perturbation theory and Allen–Feldman sums in our DFT code, 2 runs (100 atoms): 881 to 887 s each on 16 vCPUs (AMD EPYC)."]}